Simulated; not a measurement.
{"formula": "Zr5FeBi2", "space_group": "Pbam", "property": "a calculation that gave no result", "of": {"calculation": "a Mössbauer calculation", "settings": {"element": "Fe"}}, "method": {"name": "a Mössbauer calculation, for the crystal as relaxed in r²SCAN", "program": "dft"}, "notes": ["The remaining notes are on the crystal's structure and ground state.", "r²SCAN puts the magnetic metals Cr, Fe and Co too low in energy beside many of their compounds, so one that has been made can seem unstable, most of all where that element is among its competing phases.", "r²SCAN can give a metal moments that are too large, or that the real one lacks, and can choose the wrong order."], "structure": {"cell": {"a": 7.38, "b": 11.731, "c": 4.178}, "sites": [["Zr", "2a", 0, 0, 0], ["Zr", "4g", 0.1324, 0.3142, 0], ["Zr", "4h", 0.1846, 0.5653, 0.5], ["Fe", "2c", 0, 0.5, 0], ["Bi", "4h", 0.0724, 0.8222, 0.5]], "relaxed_in": "r²SCAN", "starting_structure": "a calculated one from the Alexandria database"}, "ground_state": {"method": "r²SCAN", "program": "dft", "energy_above_hull_meV_per_atom": 90, "magnetic_order": "ferrimagnetic"}, "notes_on_the_results": {"notes": ["The electrons settled in another state when they were calculated again."]}, "run_times": {"this_calculation": ["r²SCAN single point with electric field gradients, 2 runs (16 atoms, 528 k-points, spin-polarised): 4.5 to 7.1 min each on 16 vCPUs (Intel Xeon).", "r²SCAN single point with electric field gradients (16 atoms, 528 k-points, spin-polarised): 6.2 min on 32 vCPUs (Intel Xeon).", "Together these used 6.4 vCPU-hours."]}}